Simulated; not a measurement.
{"material": "amorphous Si₃₀Te₅₀Se₂₀", "nominal_atomic_percent": {"Se": 20.0, "Si": 30.0, "Te": 50.0}, "how_its_cells_were_made": "A learned potential (a NEP) cooled 6 melts of about 100 atoms (starting temperature 1200 K) at 0.7 K/ps, under 0.3 GPa, and another, PET-MAD, annealed them. VASP, in r²SCAN+rVV10 without spin, then relaxed each glass's atoms and volume at 0 K. The melts were cooled under a load, which was chosen to bring six trial glasses near their measured densities. So fast a quench leaves more disorder than a real glass has, and the composition may really crystallise or unmix.", "cell": "Number 3 of 6. One cell's values scatter about the glass's.", "atoms_in_the_cell": {"Se": 20, "Si": 30, "Te": 50}, "structure": {"method": "A learned potential's quench, last relaxed in r²SCAN+rVV10 by our DFT code.", "cubic_cell_side_angstrom": 15.037, "positions_angstrom": {"Se": [[5.4, 7.24, 11.16], [4.17, 10.34, 12.97], [4.89, 1.53, 4.1], [8.16, 4.9, 9.71], [7.2, 11.87, 5.46], [6.54, 1.9, 0.52], [2.43, 3.88, 5.57], [2.39, 10.39, 1.18], [11.87, 5.99, 3.91], [7.71, 14.78, 3.11], [2.8, 11.27, 6.26], [1.14, 13.87, 10.82], [1.99, 8.34, 10.5], [4.12, 14.51, 7.92], [7.75, 0.39, 6.81], [8.92, 8.13, 3.72], [14.88, 4.72, 2.16], [9.58, 14.99, 14.95], [0.89, 14.31, 6.94], [0.88, 1.3, 3.46]], "Si": [[14.63, 3.87, 0.07], [4.64, 1.65, 1.8], [9.88, 6.37, 10.09], [8.34, 9.41, 1.91], [8.58, 13.31, 6.58], [6.91, 0.43, 10.69], [7.49, 14.91, 0.83], [10.17, 6.64, 2.53], [1.15, 0.56, 1.33], [15.0, 14.65, 8.99], [12.42, 1.78, 2.1], [2.65, 6.13, 5.99], [5.74, 11.99, 2.06], [0.69, 12.01, 6.74], [4.96, 3.47, 10.45], [0.8, 9.01, 0.24], [3.59, 12.27, 8.22], [3.26, 10.24, 10.87], [9.46, 14.68, 12.67], [6.15, 0.45, 8.45], [1.9, 11.93, 9.87], [6.44, 5.18, 11.18], [2.41, 11.29, 14.11], [3.31, 14.75, 1.28], [14.22, 2.81, 3.24], [7.61, 12.52, 3.31], [3.51, 6.71, 9.97], [12.17, 12.38, 6.52], [4.22, 3.73, 4.09], [11.33, 3.96, 4.84]], "Te": [[5.81, 9.49, 1.72], [7.61, 13.23, 11.66], [14.99, 2.1, 9.37], [9.69, 4.03, 6.73], [14.8, 5.78, 13.45], [10.95, 10.12, 11.15], [2.01, 6.93, 14.53], [12.38, 2.71, 14.77], [6.34, 12.91, 14.86], [11.35, 0.94, 7.98], [10.83, 10.39, 7.22], [14.63, 13.79, 0.54], [1.33, 2.19, 14.37], [12.6, 14.33, 2.33], [8.75, 8.61, 10.48], [10.67, 14.0, 5.28], [3.68, 13.03, 3.1], [2.67, 4.46, 10.77], [14.91, 10.84, 8.81], [9.22, 12.12, 8.72], [11.43, 7.63, 0.57], [14.99, 5.76, 9.04], [13.62, 3.27, 5.62], [11.54, 6.0, 11.96], [0.4, 7.24, 6.43], [11.19, 6.14, 7.94], [5.5, 2.85, 8.04], [0.14, 10.52, 13.3], [4.91, 1.4, 11.88], [11.72, 13.61, 12.5], [9.0, 1.77, 11.35], [9.28, 4.24, 14.25], [5.24, 10.7, 9.31], [12.61, 13.58, 8.86], [10.47, 11.32, 13.65], [6.76, 5.3, 13.64], [13.21, 7.53, 10.24], [14.15, 8.7, 2.12], [4.5, 6.62, 7.68], [1.19, 8.94, 4.02], [10.29, 2.28, 3.31], [14.0, 11.55, 4.98], [9.65, 11.53, 2.25], [3.59, 3.93, 1.66], [8.34, 5.12, 1.73], [5.96, 5.44, 4.6], [3.67, 7.21, 3.93], [8.97, 8.48, 14.66], [12.34, 2.17, 10.22], [2.73, 13.82, 13.96]]}}, "density": {"method": "The volume that VASP's r²SCAN+rVV10 gave after the learned potential's quench.", "known_error": "It was about 4% under the measured density in 32 chalcogenide glasses and films.", "g_per_cm3": 4.3}, "thermal_conductivity": {"method": "Calculated by the harmonic theory of Allen and Feldman, in r²SCAN+rVV10 without spin, by our plane-wave PAW DFT code. That relaxed the cell's atoms again at its volume, to 0.003 eV/Å, and found its force constants by perturbation theory, at 300 eV and Γ. They were interpolated to 4×4×4 wavevectors, with the long-ranged forces of the Born charges. A mode's diffusivity sums its couplings to the others by the heat flux, and we gave that sum's delta function a Gaussian's standard deviation of 0.37 meV, which is four spacings of the lower half of the modes. The modes have Bose–Einstein statistics, and the structure is frozen at every temperature. Anharmonicity, the long free paths of sound waves, any electrons' heat and a film's interfaces are left out.", "known_error": "It usually reads low, and it failed its check on changes. For about 35 chalcogenide glasses and films at room temperature, it gave a median of about 0.75 of the measured value, and 0.6 to 1.15 for eight in ten. Most bulk selenides read about 0.7, as did Ge₂Sb₂Te₅, the best-measured film, while one laboratory's films and two Te-rich glasses mostly read high. It followed the changes among bulk Ge–Ga–Se glasses, but among like tellurides it did worse than assuming none. Other temperatures are unchecked, and many such glasses soften or crystallise below 600 K.", "at_300_k_w_per_m_k": 0.13, "along_x_y_and_z_at_300_k_w_per_m_k": [0.13, 0.134, 0.127], "by_temperature_w_per_m_k": {"100 K": 0.117, "150 K": 0.124, "200 K": 0.127, "250 K": 0.129, "300 K": 0.13, "400 K": 0.132, "500 K": 0.132, "600 K": 0.133}}, "dielectric_response": {"method": "Perturbation theory in r²SCAN+rVV10 by our DFT code, on one shifted k-point, with the ions' part from the harmonic modes at Γ. One soft mode can dominate that part in a cell.", "known_error": "These weren't checked against measurements, and defect levels in a quenched cell's gap can inflate them. In 99 chalcogenide cells the electronic constant was a median 6% above that of a method in VASP, and the static one 9%.", "electronic_dielectric_constant": 8.5, "static_dielectric_constant": 12.6, "mean_born_charges_e": {"Se": -1.48, "Si": 1.9, "Te": -0.55}}, "run_times": ["r²SCAN+rVV10 relaxation, perturbation theory with a field and Allen–Feldman sums in our DFT code (100 atoms): 1,024 s on 16 vCPUs (AMD EPYC)."]}